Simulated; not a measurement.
{"title": "Diffusion of Os through TaC, by C vacancies", "series": ["Guests in TaC, on the C site", "Os in conducting carbides, on a non-metal's site"], "method": "Plane-wave PAW DFT in our DFT code, in a neutral periodic cell of the ideal crystal, of fixed size, at 0 K, with no zero-point energy or spin–orbit coupling. The learned potential PET-OMat-S 1.0 proposed starting structures, and gives none of the values. r²SCAN relaxed them with quicker settings: a 2×2×2 k-mesh, a smearing of 0.2 eV, coarser grids, larger cores for a host's late metals, and plane waves that fade out around 390 eV. r²SCAN's energies are single points at those structures, on a 5×5×5 mesh (interpolated from a coarser one) with that cutoff at 570 eV and a search for lower electronic and magnetic states, and are extrapolated from a smearing of 0.1 eV to none. PBEsol, RPBE and optB86b-vdW gave single points on the coarse mesh, with spin only where r²SCAN has moments and with those structures stretched to each one's own lattice, and take r²SCAN's correction for the mesh. Tantalum has 13 valence electrons.", "search": "The potential found 12 forms and tried 78 paths between them. r²SCAN then made 14 relaxations, screened the saddles that could matter by single points, and made 6 climbing-image elastic bands, from bent starts. No saddle's vibrations were calculated. The search allows one vacancy, within 5.7 Å of the guest, and at most one host atom on a wrong site, so it leaves out clusters of vacancies. This is diffusion through the perfect lattice, while in a real film grain boundaries are often much faster.", "definitions": "The migration barrier is the highest saddle of the lowest path found on which the guest can travel without end, over the defect's lowest form. The pair has to travel as a whole, so the vacancy must also get round the guest, or leave it and come back. A binding energy is positive where the two attract. The activation energies are the highest saddle over the lone guest on its site, with and without the cost of making the vacancy, and hold at low temperature while few guests are paired. But where a vacancy costs less than the binding energy, most guests on these sites are paired in equilibrium, so the one with equilibrium vacancies counts from the pair, and equals the migration barrier. Clusters aren't allowed for. A guest that prefers another sort of site has to pay that difference too. A removed host atom goes to a reservoir at either of two limits. Each is where the host meets that pure element (body-centred cubic Ta; diamond) or, if that comes first, where the other element's vacancies cost nothing. Each method has its own limits, which are named as in r²SCAN. These are outer bounds, which ignore antisites, the host's other compounds and any that the guest would form. A relaxation volume is by how much the defect would swell a free crystal, and directions are on the conventional cell's three axes.", "known_errors": "Against measurements, the main method's activation energies with equilibrium vacancies, taken at a pure element's chemical potential or midway between the two and not at these records' narrower limits, were 51% off on average (2.25 eV, and at worst 101% too high, for Mo in MoSi₂) for 10 cases in TiC, ZrC, NbC, NiAl, MoSi₂, TiSi₂, CoSi₂ and TiN, and 9 were too high. That misses our mark for the values. The other functionals erred alike. The cell's size and the search's limits explain a part. The rest, which wasn't tested, is probably that real samples are off stoichiometry, and diffuse by clusters of defects or along boundaries. So diffusion in a real film may be many decades faster. The barrier wasn't checked apart from the other terms. In tests, a final mesh 1.6 times as dense moved 9 barriers by 0.01 eV on average (0.4% of their size, and 0.03 eV at most), and 21 vacancies' formation energies by 0.03 eV on average (1.4% of their size, and 0.13 eV at most). Cells of twice the size moved 14 barriers by 0.09 eV on average (3.0% of their size, and 0.39 eV at most), and 12 vacancies' formation energies by 0.07 eV on average (2.3% of their size, and 0.29 eV at most). VASP in our DFT code's place moved 7 barriers by 0.01 eV on average (0.3% of their size, and 0.02 eV at most), and 4 vacancies' formation energies by 0.01 eV on average (0.3% of their size, and 0.02 eV at most). The search can miss a lower path or form. Of 53 routes that a test searched again, twice as hard and with other potentials, 4 ended with a saddle or a resting form over 0.1 eV lower, and 2 with one that much higher, by up to 23% of the barrier. Binding energies are less sure in proportion. The denser mesh moved 7 of them by 0.03 eV on average (9% of their size, and 0.06 eV at most), and the larger cells moved 10 by 0.04 eV (10%, and 0.14 eV at most).", "host": {"name": "TaC", "structure": "rock salt", "space_group": "Fm-3m (225)", "r²SCAN lattice constants, Å": [4.462, 4.462, 4.462], "r²SCAN bulk modulus, GPa": 336, "supercell": "128 sites, at least 12.62 Å from their images", "formation energy, eV per atom": {"r²SCAN": -0.74, "PBEsol": -0.68, "RPBE": -0.65, "optB86b-vdW": -0.7}, "r²SCAN mean Bader charges, e": {"Ta": 2.0, "C": -2.0}, "r²SCAN chemical potentials, in eV from the pure elements'": {"Ta-rich (where C vacancies cost nothing)": {"Ta": -0.85, "C": -0.63}, "C-rich": {"Ta": -1.48, "C": 0.0}}}, "values": {"migration barrier, eV": {"r²SCAN": 2.69, "PBEsol": 2.63, "RPBE": 2.43, "optB86b-vdW": 2.65}, "vacancy's formation energy, eV": {"against pure C": {"r²SCAN": 0.63, "PBEsol": 0.43, "RPBE": 0.42, "optB86b-vdW": 0.6}, "Ta-rich (where C vacancies cost nothing)": {"r²SCAN": 0.0, "PBEsol": 0.0, "RPBE": 0.0, "optB86b-vdW": 0.0}, "C-rich": {"r²SCAN": 0.63, "PBEsol": 0.43, "RPBE": 0.42, "optB86b-vdW": 0.6}}, "activation energy with equilibrium vacancies, eV": {"Ta-rich (where C vacancies cost nothing)": {"r²SCAN": 2.69, "PBEsol": 2.63, "RPBE": 2.43, "optB86b-vdW": 2.65}, "C-rich": {"r²SCAN": 3.22, "PBEsol": 2.94, "RPBE": 2.71, "optB86b-vdW": 3.13}}, "binding energy of the lowest pair, eV": {"r²SCAN": 0.1, "PBEsol": 0.12, "RPBE": 0.14, "optB86b-vdW": 0.12}, "activation energy at a fixed concentration of vacancies, eV": {"r²SCAN": 2.59, "PBEsol": 2.51, "RPBE": 2.3, "optB86b-vdW": 2.53}, "r²SCAN binding energy of a pair 5.46 Å apart, eV": 0.1, "the path's highest hop that moves the guest": {"in which": "the guest moves 1.89 Å", "its top over the lowest pair, eV": {"r²SCAN": 1.31, "PBEsol": 1.43, "RPBE": 1.21, "optB86b-vdW": 1.45}}, "directions": "That barrier is for travel in all three dimensions.", "agreement": "r²SCAN, PBEsol, RPBE and optB86b-vdW put the migration barrier from 2.43 to 2.69 eV, a spread of 10% of r²SCAN's value."}, "rates": {"about": "Each is log₁₀ of a rate in s⁻¹, as ν exp(−E/kT) with that functional's energy. ν is 10 THz, the frequency in a sine-shaped well of the limiting hop's r²SCAN height, length and mass. That leaves out the entropy and the number of equivalent hops, which can add two or more decades, and an error of 0.1 eV is 0.75 decades at 400 °C.", "one pair's passages over the highest saddle": {"100 °C": {"r²SCAN": -23.3, "PBEsol": -22.6, "RPBE": -19.9, "optB86b-vdW": -22.8}, "400 °C": {"r²SCAN": -7.1, "PBEsol": -6.7, "RPBE": -5.2, "optB86b-vdW": -6.9}, "800 °C": {"r²SCAN": 0.4, "PBEsol": 0.6, "RPBE": 1.6, "optB86b-vdW": 0.5}}}, "the lowest form, in r²SCAN": {"form": "The guest is on a site of C, 0.01 Å from its centre. Empty site: C (5.5 Å from the guest).", "guest's nearest atoms' distances, Å": {"Ta": [2.42, 2.42, 2.44, 2.44, 2.44, 2.44]}, "guest's Bader charge, e": -1.52, "guest's Bader volume, Å³": 18.2, "guest's moment, μB": 0.0, "relaxation volume, Å³": 14.0, "atoms around the guest (x y z from it, Å)": "Ta 0.01 -2.42 -0.01; Ta -2.42 0.01 -0.01; Ta 2.44 0.00 -0.01; Ta 0.00 2.44 -0.01; Ta 0.02 0.02 -2.44; Ta 0.03 0.03 2.44; C 0.01 -2.25 2.25; C -2.25 -2.25 -0.01; C -2.25 0.01 2.25; C 2.26 0.02 2.26; C 2.27 -2.25 -0.01; C 0.02 2.26 2.26; C -2.25 2.27 -0.01; C 2.26 2.26 0.00; C 0.00 -2.26 -2.27; C -2.26 0.00 -2.27; C 2.27 0.00 -2.26; C 0.00 2.27 -2.26"}, "the highest saddle, in r²SCAN": {"on a hop in which": "an atom of C moves 3.17 Å", "that atom's nearest atoms' distances, Å": {"Os": [2.01], "Ta": [2.03, 2.04, 2.13, 2.58], "C": [2.47]}, "guest's nearest atoms' distances, Å": {"C": [2.01], "Ta": [2.41, 2.43, 2.44, 2.47, 2.49, 2.49]}, "guest's Bader charge, e": -1.22, "guest's Bader volume, Å³": 17.2, "guest's moment, μB": 0.0, "relaxation volume, Å³": 19.0, "atoms around the guest (x y z from it, Å)": "C 0.74 1.25 1.39; Ta -2.41 -0.03 -0.11; Ta 0.04 -2.42 -0.10; Ta 2.43 0.02 -0.12; Ta 0.01 -0.04 -2.47; Ta -0.12 -0.23 2.48; Ta 0.01 2.49 -0.19; C -2.24 -0.05 2.20; C -2.22 2.23 -0.08; C 0.00 -2.34 2.19; C 2.27 -2.27 -0.08; C -2.25 -2.29 -0.08; C -2.24 -0.02 -2.35; C 2.28 -0.02 -2.31; C 0.01 2.24 -2.35; C 0.02 -2.29 -2.34; C 2.35 2.29 -0.17"}, "path": {"about": "Energies here are r²SCAN's with the quicker settings, over form A, which is the lowest with the final ones. These hops can be repeated without end, and each round advances the guest by 1.58 Å along [1 0 -1] on average.", "forms": {"A": {"energy, eV": 0.0, "form": "The guest is on a site of C, 0.01 Å from its centre. Empty site: C (5.5 Å from the guest)."}, "B": {"energy, eV": 0.15, "form": "The guest is on a site of C, 0.14 Å from its centre. Empty site: C (3.0 Å from the guest)."}, "C": {"energy, eV": 0.39, "form": "The guest lies off the sites, 0.78 Å from the nearest. Empty sites: C (0.8 Å from the guest), C (2.6 Å from the guest)."}}, "hops": [{"from": "B", "to": "C", "in which": "the guest moves 0.67 Å", "top, eV": 0.4}, {"from": "C", "to": "C", "in which": "the guest moves 1.89 Å", "top, eV": 1.39}, {"from": "C", "to": "B", "in which": "the guest moves 0.67 Å", "top, eV": 0.4}, {"from": "B", "to": "B", "in which": "an atom of C moves 3.17 Å", "top, eV": 2.76}]}, "run_times": ["r²SCAN relaxation of the perfect supercell, in our DFT code (128 atoms): 65 s on 16 vCPUs (AMD EPYC).", "r²SCAN single points at the full cutoff, on the fine mesh with a search for lower electronic states, and on the coarse mesh, in our DFT code, 2 runs (127 to 128 atoms): 830 to 880 s each on 32 vCPUs (Intel Xeon).", "single points in PBEsol, RPBE, optB86b-vdW, in our DFT code, 2 runs (127 to 128 atoms): 222 to 298 s each on 8 vCPUs (AMD EPYC).", "relaxations of a reference crystal or molecule in each functional, in our DFT code, 8 runs (1 to 8 atoms): 9 to 24 s each on 8 vCPUs (AMD EPYC).", "a search for forms and paths with the learned potential PET-OMat-S 1.0, which only proposes structures (127 atoms): 1,261 s on 8 vCPUs (AMD EPYC).", "a stretch of the search for the lowest path, which is many r²SCAN relaxations and elastic bands, in our DFT code (127 atoms): 145 s on one H100.", "r²SCAN single points at the full cutoff, on the fine mesh with a search for lower electronic states, and on the coarse mesh, in our DFT code, 4 runs (127 to 128 atoms): 36 to 55 s each on one H100.", "single points in PBEsol, RPBE, optB86b-vdW, in our DFT code, 2 runs (127 to 128 atoms): 18 to 30 s each on one H100.", "a search for single sites' forms with the learned potential PET-OMat-S 1.0, which only proposes structures, 2 runs (127 to 128 atoms): 94 to 240 s each on 4 vCPUs (AMD EPYC, Intel Xeon).", "r²SCAN relaxations of one site, in our DFT code, 2 runs (127 to 128 atoms): 63 to 211 s each on 8 vCPUs (AMD EPYC, AMD EPYC 9755)."]}